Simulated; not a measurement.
{"formula": "Na2MnP2O7", "space_group": "P-1", "property": "surface energy and band edges", "of": {"face": "(0 0 1)", "termination": "NaO, with P at 1.42 Å beneath it as cut"}, "method": {"name": "r²SCAN+U (U = 1.7 eV on Mn) on a slab, with HSE06 for the band edges that are marked so", "program": "dft", "known_error": "Magnets with a gap are untested, and on ten faces of other crystals ionisation energies were on average 0.8 eV too low in r²SCAN and 0.4 eV off in HSE06, and up to 1.7 and 1.1 too low. No slab in those tests had a U."}, "notes": ["The slab was started in the crystal's magnetic order, and no other was tried at the face.", "The band edges are the crystal's own, and leave out the face's states in the gap.", "The moments are sizes, for each element's outermost atoms, however deep those lie. Each is within a sphere whose radius is about 0.4 of its atom's shortest bond, so a change in that bond at the face changes the value by that alone.", "The cut isn't flat, but goes round some atoms.", "The cut breaks 29.9 Na–O (2.28 to 2.82 Å) bonds per nm², for the two new faces together.", "With a U, the d or f electrons at a face may have several states, and no other was sought.", "The slab is bare and stoichiometric. A learned potential (PET-OMat) chose its cut and starting positions, from which r²SCAN+U relaxed it, with its middle held. A reconstruction may have been missed.", "The remaining notes are on the crystal's structure and ground state.", "In our tests on oxides of divalent Mn or Ni, the gap in r²SCAN with a U was mostly too narrow, by up to 1.8 eV.", "r²SCAN+U can choose the wrong magnetic order, or give one to a crystal that really has none."], "caution": "Some of these results are doubtful; see the notes after them.", "values": {"surface_energy_J_per_m2": 0.52, "ionisation_energy_eV": 4.41, "electron_affinity_eV": 0.15, "ionisation_energy_hse06_eV": 5.14, "electron_affinity_hse06_eV": -0.13, "gap_at_face_eV": 3.6, "empty_surface_states_below_conduction_bottom_eV": 0.65, "tensile_surface_stress_averaged_over_directions_N_per_m": -0.3, "outer_atoms_move_out_from_slab_middle_A": {"Na": -0.14, "O": 0.02}, "moment_within_spheres_of_topmost_atoms_μB": {"Mn": 4.23}, "their_moment_within_spheres_in_the_crystal_μB": {"Mn": 4.25}}, "structure": {"cell": {"a": 5.319, "b": 6.569, "c": 9.407, "alpha": 109.88, "beta": 95.32, "gamma": 106.5}, "sites": [["Na", "2i", 0.1275, 0.2827, 0.0367], ["Na", "2i", 0.349, 0.645, 0.7316], ["Mn", "2i", 0.0865, 0.0975, 0.3611], ["P", "2i", 0.2552, 0.6627, 0.3899], ["P", "2i", 0.4288, 0.8267, 0.1318], ["O", "2i", 0.0616, 0.7998, 0.4187], ["O", "2i", 0.1005, 0.406, 0.3303], ["O", "2i", 0.2644, 0.9878, 0.164], ["O", "2i", 0.2718, 0.0458, 0.8261], ["O", "2i", 0.3254, 0.6412, 0.9713], ["O", "2i", 0.3773, 0.6822, 0.2434], ["O", "2i", 0.4852, 0.744, 0.524]], "relaxed_in": "r²SCAN+U (U = 1.7 eV on Mn)", "starting_structure": "a calculated one from the Materials Project", "slab": {"atoms": 144, "thickness_A": 25.9, "surface_cell": {"a": 7.18, "b": 9.55, "gamma": 77.5}}}, "ground_state": {"method": "r²SCAN+U", "program": "dft", "energy_above_hull_meV_per_atom": 3, "magnetic_order": "antiferromagnetic"}, "notes_on_the_results": {"notes": ["The lowest of the face's empty states lies only 0.81 eV under the vacuum level, and so may reach well outside the face."]}, "run_times": {"this_property": ["The learned potential PET-OMat, first guess at the structure, which DFT may not use (48 atoms): 11 s on 4 vCPUs (Intel Xeon).", "The learned potential PET-OMat, screening and relaxations of candidate slabs, 5 runs: from 13 s (at most 96 atoms) to 25 min (at most 200 atoms, 10 faces) on 16 vCPUs (AMD EPYC), summing to 49 min.", "r²SCAN+U relaxation in a fixed cell, 6 runs (spin-polarised, cell with vacuum): from 90 s (96 atoms, 6 k-points, 8 steps) to 7.9 min (240 atoms, 4 k-points, 9 steps) on 16 vCPUs (AMD EPYC), summing to 24 min.", "r²SCAN+U single point, 12 runs (spin-polarised): from 24 s (48 atoms, 3×3×3 k-mesh) to 6.2 min (240 atoms, 6 k-points, cell with vacuum) on 16 vCPUs (AMD EPYC), summing to 19 min.", "r²SCAN+U single point with band energies, 5 runs (spin-polarised): from 15 s (48 atoms, 12 k-points, bands at 1 k-point) to 12 min (240 atoms, 6 k-points, bands at 14 k-points, cell with vacuum) on 16 vCPUs (AMD EPYC), summing to 20 min.", "HSE06 single point with band energies (48 atoms, 12 k-points, bands at 1 k-point, spin-polarised): 58 s on 32 vCPUs (AMD EPYC).", "HSE06 single point, 3 runs (spin-polarised, cell with vacuum): from 4.0 min (96 atoms, 4 k-points) to 5.5 min (144 atoms, 2 k-points) on 16 vCPUs (AMD EPYC), summing to 15 min.", "Together these used 34 vCPU-hours.", "These runs were for 3 cuts of its faces together."]}}